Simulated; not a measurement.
{"formula": "SnSbSe3", "space_group": "P2_1/m", "property": "electric field gradients and quadrupole couplings", "method": {"name": "r²SCAN+rVV10", "program": "dft", "known_error": "In our tests on 74 crystals, 83 quadrupole couplings of various elements lay typically 10% from the measured ones, and within 25% four times in five, though small ones can be far off."}, "notes": ["The gradients are for atoms at rest. Vzz is the tensor's principal value of largest size. A coupling is the size of eQVzz/h, for the isotope's tabulated quadrupole moment Q (Stone, IAEA, INDC(NDS)-0833, 2021). A site's number counts its element's sites in the structure's order.", "Spin–orbit coupling is left out, which can move the gradients at and beside Sn and Sb. In our tests it moved some heavy elements' by next to nothing, and Bi's in Bi₂Se₃ by over half."], "caution": "Some of these results are doubtful; see the notes after them.", "values": {"sites": {"Sn": {"Vzz_1e21_V_per_m2": 1.11, "asymmetry": 0.5}, "Sb": {"Vzz_1e21_V_per_m2": -1.95, "asymmetry": 0.86, "Vzz_axis": "at 31° to its shortest bond (to Se)", "isotope": "121Sb", "quadrupole_coupling_size_MHz": 25.6, "highest_NQR_line_MHz": 6.92}, "Se1": {"Vzz_1e21_V_per_m2": 3.83, "asymmetry": 0.38}, "Se2": {"Vzz_1e21_V_per_m2": 4.06, "asymmetry": 0.94}, "Se3": {"Vzz_1e21_V_per_m2": 5.1, "asymmetry": 0.28}}}, "structure": {"cell": {"a": 6.93, "b": 3.993, "c": 9.661, "beta": 90.39}, "sites": [["Sn", "2e", 0.0813, 0.25, 0.1878], ["Sb", "2e", 0.4135, 0.25, 0.8027], ["Se", "2e", 0.0792, 0.25, 0.6496], ["Se", "2e", 0.4161, 0.25, 0.3517], ["Se", "2e", 0.7504, 0.25, 0.9983]], "relaxed_in": "r²SCAN+rVV10", "starting_structure": "a calculated one from the Alexandria database"}, "ground_state": {"method": "r²SCAN+rVV10", "program": "dft", "energy_above_hull_meV_per_atom": 45, "magnetic_order": "none"}, "notes_on_the_results": {"notes": ["By Löwdin's projections, Sb's p orbital along the axis of Vzz holds 0.85 electrons, and the two across it 0.83 each on average. These counts move charge from anions to cations, so they compare only between sites with like neighbours, and to about 0.03 electron. In our tests an imbalance of under 0.2 electron followed the gradient poorly.", "At Sn, Se1, Se2 and Se3, a coarser mesh of k-points may change the gradient by up to a quarter, or by 0.04 × 10²¹ V/m² where it is small.", "Where the asymmetry is near 1, Vzz's sign and axis say little.", "The remaining notes are on the crystal's structure and ground state.", "Learned potentials relaxed some other structures of this formula and put them higher, and DFT didn't calculate them, so one may still be lower."]}, "run_times": {"this_property": ["r²SCAN+rVV10 single point with electric field gradients, 2 runs (10 atoms): 25 s (700 k-points) and 42 s (1,512 k-points) on 16 vCPUs (AMD EPYC).", "r²SCAN+rVV10 single point (10 atoms, 336 k-points): 23 s on 16 vCPUs (AMD EPYC).", "Together these used 24 vCPU-minutes."]}}